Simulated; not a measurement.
{"formula": "NaAu4Ga2", "space_group": "P2_1/c", "property": "Bader charges", "method": {"name": "r²SCAN, with Bader's analysis of the density", "program": "our DFT code", "known_error": "In our tests on over 100 crystals, our DFT code's and VASP's mean charges of an element differed by 0.01 e in the median, and by about 0.3 e at most, in perchlorates, where our DFT code's match a calculation with all the electrons."}, "notes": ["Sites are numbered by element in the order of the structure's list, and are given only where an element's atoms differ by 0.05 e or more.", "A Bader charge is not an oxidation state: in a salt it's usually smaller, and in an alloy it also counts how the atoms share the space.", "Our own script averages the atoms' charges, and gives any maximum of the density on a bond between two like atoms of a non-metal or metalloid to those atoms.", "Electrons between the atoms, as in an electride, count as an atom's unless the density has a maximum there.", "The values leave out spin–orbit coupling."], "structure": {"cell": {"a": 8.267, "b": 7.387, "c": 9.293, "beta": 115.38}, "sites": [["Na", "4e", 0.2122, 0.0443, 0.1757], ["Au", "4e", 0.1486, 0.7191, 0.9267], ["Au", "4e", 0.167, 0.1019, 0.8403], ["Au", "4e", 0.3636, 0.1066, 0.5368], ["Au", "4e", 0.3801, 0.6463, 0.2666], ["Ga", "4e", -0.0002, 0.1303, 0.3855], ["Ga", "4e", 0.4849, 0.671, 0.5848]], "relaxed_in": "r²SCAN", "starting_structure": "a measured one from the Crystallography Open Database"}, "values": {"mean_charges_e": {"Na": 0.83, "Au": -0.52, "Ga": 0.63}, "charges_of_unlike_sites_e": {"Au1": -0.56, "Au2": -0.58, "Au3": -0.4, "Au4": -0.55}, "mean_basin_volumes_Å3": {"Na": 8.7, "Au": 22.8, "Ga": 14.1}}, "ground_state": {"method": "r²SCAN", "program": "our DFT code", "energy_above_hull_meV_per_atom": 0, "magnetic_order": "none"}, "run_times": {"this_property": ["Our DFT code, r²SCAN single point with Bader charges (28 atoms, 192 k-points): 61 s on 16 vCPUs (AMD EPYC)."]}}